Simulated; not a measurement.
{"formula": "RbTlRhCl6", "space_group": "P312", "property": "Bader charges", "method": {"name": "r²SCAN+rVV10, with Bader's analysis of the density", "program": "our DFT code", "known_error": "In our tests on over 100 crystals, our DFT code's and VASP's mean charges of an element differed by 0.01 e in the median, and by about 0.3 e at most, in perchlorates, where our DFT code's match a calculation with all the electrons."}, "notes": ["A Bader charge is not an oxidation state: in a salt it's usually smaller, and in an alloy it also counts how the atoms share the space.", "Our own script averages the atoms' charges, and gives any maximum of the density on a bond between two like atoms of a non-metal or metalloid to those atoms.", "The values leave out spin–orbit coupling.", "The remaining notes are on the crystal's structure and ground state.", "r²SCAN+rVV10 can choose the wrong magnetic order, or give one to a crystal that really has none."], "caution": "The crystal's structure or ground state is in some doubt; see the notes after the results.", "structure": {"cell": {"a": 6.903, "c": 6.695}, "sites": [["Rb", "1a", 0, 0, 0], ["Tl", "1d", "1/3", "2/3", 0.5], ["Rh", "1f", "2/3", "1/3", 0.5], ["Cl", "6l", 0.3938, 0.0575, 0.705]], "relaxed_in": "r²SCAN+rVV10", "starting_structure": "a calculated one from the Alexandria database"}, "values": {"mean_charges_e": {"Rb": 0.88, "Tl": 0.98, "Rh": 1.08, "Cl": -0.49}, "mean_basin_volumes_Å3": {"Rb": 28.5, "Tl": 25.4, "Rh": 13.0, "Cl": 31.8}}, "ground_state": {"method": "r²SCAN+rVV10", "program": "our DFT code", "energy_above_hull_meV_per_atom": 107, "magnetic_order": "antiferromagnetic"}, "notes_on_the_results": {"notes": ["The basins leave out 7% of the cell, where the density is under 0.001 electrons per bohr³.", "The remaining notes are on the crystal's structure and ground state.", "In r²SCAN+rVV10, a gap as narrow as this crystal's is often half the real one, or less."]}, "run_times": {"this_property": ["Our DFT code, r²SCAN+rVV10 single point with Bader charges (18 atoms, 75 k-points, spin-polarised): 41 s on 16 vCPUs (Intel Xeon)."]}}